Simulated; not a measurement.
{"formula": "Y2SnSe4", "space_group": "C2/m", "property": "lattice thermal conductivity", "of": {"temperature_K": 600}, "method": {"name": "the phonons' Boltzmann equation with three-phonon, four-phonon and isotope scattering, and wave-like tunnelling between branches, on forces from r²SCAN+rVV10", "program": "The DFT code, phono3py 4.13 and FourPhonon 1.3, with our own scripts for the force constants", "known_error": "In our tests near 300 K, some in PBEsol, crystals that were too anharmonic for this method or had imaginary modes came out at 0.3 to 4 times the measured value."}, "notes": ["The crystal is taken as perfectly ordered, and any mixing of its elements on one kind of site, as in a solid solution, would usually lower the conductivity, and greatly if their masses differ widely.", "An element's sites are numbered in the order in which the structure lists them.", "Wavevectors q are in the reciprocal axes of the conventional cell.", "The values leave out spin–orbit coupling."], "caution": "Some of these results are doubtful; see the notes after them.", "values": {"conductivity_W_per_m_K": null}, "structure": {"cell": {"a": 15.382, "b": 4.127, "c": 7.139, "beta": 115.51}, "sites": [["Y", "4i", 0.2691, 0, 0.2793], ["Sn", "2a", 0, 0, 0], ["Se", "4i", 0.1291, 0, 0.4522], ["Se", "4i", 0.3577, 0, 0.0036]], "relaxed_in": "r²SCAN+rVV10", "starting_structure": "a calculated one from the Alexandria database"}, "ground_state": {"method": "r²SCAN+rVV10", "program": "dft", "energy_above_hull_meV_per_atom": 70, "magnetic_order": "none"}, "notes_on_the_results": {"notes": ["The conductivity isn't settled, since in displacements as large as thermal motion's at 600 K the cubic forces are 30.0% of the harmonic ones, and we trust force constants of the lattice at rest only up to 30%. The fitted force constants give no imaginary phonon.", "Its phonons' widths are on average 11.5% of their frequencies, where we trust this perturbation theory only up to 8%. The solution itself came to 0.63 W/(m K), as a mean over directions. That and the figures below may be far off, and count as no values. In our tests, crystals that were too anharmonic mostly came out at 0.4 to 0.9 times their measured conductivities, but CuI at 4 times. The force constants were fitted to the forces in 206 randomly displaced supercells, with Born charges found by perturbation theory with r²SCAN.", "By direction, the solution came to 0.54 W/(m K) along a, 0.76 along b and 0.58 along c, and its principal values are 0.53, 0.61 and 0.76. The lowest lies 15° from a.", "The heat capacity is 1.41 MJ/(m³ K). In displacements as large as classical thermal motion's, the cubic forces are 30% of the harmonic ones. The strongest bonds set that figure, which says little of a loosely held atom. Over all the modes, most of which carry little heat, the phonons' widths are on average 11.5% of their frequencies. Four-phonon collisions make 23% of the scattering of those that carry the heat.", "Half of the heat is carried by phonons below 35 cm⁻¹, and nine tenths below 136, in a spectrum that reaches 239. Half is carried by free paths of over 3.9 nm, in modes that hold 1.3% of the heat capacity. Half is carried by phonons that are faster than 1.8 km/s, and half by those that live longer than 2.3 ps. These medians follow whichever modes still carry the heat, so more scattering can raise them.", "By frequency, in steps of 20 cm⁻¹ from zero, the shares of the heat are 23, 32, 13, 9, 6, 5, 3, 1, 3 and 4%, with 3% above 200. By branch, counted from the lowest at each wavevector, the first 6 carry 18, 30, 20, 4, 3 and 3%, and the other 15 together 22%.", "These are the 8 modes with the largest shares of the heat on this mesh of 1,530 wavevectors, each with its number of equivalent wavevectors, its frequency, speed and lifetime, and their joint share: branch 3 at q = (1/5, 0, −1/9), ×2, 21 cm⁻¹, 3.8 km/s, 14 ps, 2.6%; branch 2 at q = (0, 1/17, 0), ×2, 10 cm⁻¹, 2.0 km/s, 46 ps, 2.3%; branch 3 at q = (0, 1/17, 0), ×2, 20 cm⁻¹, 4.1 km/s, 11 ps, 2.1%; branch 2 at q = (1/5, 1/17, 0), ×4, 16 cm⁻¹, 2.3 km/s, 19 ps, 1.9%; branch 2 at q = (1/5, 0, −1/9), ×2, 11 cm⁻¹, 1.9 km/s, 40 ps, 1.8%; branch 3 at q = (0, 0, 1/9), ×2, 23 cm⁻¹, 4.0 km/s, 8.4 ps, 1.7%; branch 3 at q = (1/5, 0, 0), ×2, 17 cm⁻¹, 3.6 km/s, 11 ps, 1.7%; branch 2 at q = (0, 1/17, 1/9), ×4, 17 cm⁻¹, 2.2 km/s, 13 ps, 1.4%. The modes nearest Γ also stand for the longer waves that the mesh misses, so their shares, and those of the lowest frequencies, depend on the mesh. The four-phonon rates are sampled at random, so the lifetime and share of a mode that is scattered mostly that way can be far off.", "It would be 23% higher without four-phonon scattering, the same with one isotope of each element, and the same by relaxation times. Tunnelling between modes gives 38% of it, or 0.24 W/(m K), which is left out of the shares of the heat above. Our own correction for the longest sound waves, which phono3py's mesh samples poorly, gives 7% of the conductivity. In grains of 100 nm, whose walls scatter every phonon, it is 0.59 W/(m K), or 94% as much. That includes 0.24 W/(m K) of tunnelling, which was calculated again with the walls' scattering added to the modes' widths. Of the heat in those grains, tunnelling aside, half is carried below 41 cm⁻¹ and nine tenths below 165, and the lowest three branches carry 63%. With tunnelling, the conductivity within such a grain is 0.50 W/(m K) along a, 0.71 along b and 0.52 along c. Tunnelling isn't calculated again for the mean values without four-phonon scattering and with one isotope of each element, but is held at 0.24 W/(m K).", "By the fitted force constants, the lowest optical mode at Γ is 43 cm⁻¹, moving the atoms mostly along b, with 80% of its kinetic energy on Sn, 10% on Se and 10% on Y; and the lowest mode of the waves that double the cell, at q = (0, 0, 1/2), is 22 cm⁻¹, with 50% of its kinetic energy on Se (34% on Se2 and 16% on Se1), 26% on Sn and 24% on Y. Under 40 cm⁻¹ the fit can be off by tens of cm⁻¹, and can hide a weak instability. A mode can be low because its atoms are heavy, so these shares needn't show which atom is held most loosely.", "At 600 K its phonons are strongly damped. Heat then also shifts their frequencies, which is left out, and can change the value by a third or more.", "A separate calculation of its harmonic spectrum, by frozen waves, found no imaginary mode at its own wavevectors.", "The remaining notes are on the crystal's structure and ground state.", "At its size, the gap in r²SCAN+rVV10 is typically 20 to 40% too narrow, by our tests, and can be under half the real one."]}, "run_times": {"this_property": ["Drawing of randomly displaced supercells: 2 s on 4 vCPUs (AMD EPYC).", "r²SCAN+rVV10 single point, 146 runs: from 5 s (28 atoms, 2×2×2 k-mesh) to 26 s (35 atoms, 24 k-points) on 16 vCPUs, summing to 26 min.", "r²SCAN+rVV10 single point, 64 runs: from 12 s (21 atoms, 2×2×2 k-mesh) to 29 s (35 atoms, 4 k-points) on 4 vCPUs (AMD EPYC), summing to 21 min.", "r²SCAN DFPT permittivity and Born charges with their ground state (7 atoms, 135 k-points, further k-points of its own for the field's response): 24 s on 16 vCPUs (AMD EPYC).", "phono3py and FourPhonon, phonon Boltzmann transport with three-phonon scattering and randomly sampled four-phonon processes, after a fit of force constants to given forces (7 atoms, 1,530 three-phonon q-points): 6.4 min on 16 vCPUs (AMD EPYC).", "Together these used 10 vCPU-hours."]}}